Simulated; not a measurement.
{"formula": "NaMgAsO4", "space_group": "Pnma", "property": "refractive index and optical absorption", "method": {"name": "r²SCAN by independent particles, moved to HSE06's gap, without excitons, local fields, phonons or spin–orbit coupling", "program": "dft", "known_error": "In our tests on 54 crystals with direct gaps over 1.2 eV, it missed the refractive index measured below the gap by 3% on average, while Abbe numbers were about a quarter too high, and absorption near the edge was often only half the measured."}, "notes": ["The remaining notes are on the crystal's structure and ground state.", "The gap in r²SCAN is typically 20 to 30% too narrow, by our tests."], "structure": {"cell": {"a": 10.582, "b": 6.193, "c": 5.097}, "sites": [["Na", "4a", 0, 0, 0], ["Mg", "4c", 0.2211, 0.25, 0.4954], ["As", "4c", 0.3945, 0.25, 0.9451], ["O", "4c", 0.0459, 0.25, 0.6617], ["O", "4c", 0.3858, 0.25, 0.2728], ["O", "8d", 0.1796, 0.5397, 0.2935]], "relaxed_in": "r²SCAN", "starting_structure": "a guess, made by putting other elements into another crystal's structure, and relaxing or resizing it with learned potentials"}, "values": {"refractive_index_at_long_wavelengths": 1.65, "electronic_permittivity": 2.74, "refractive_index_at_589_nm": 1.67, "refractive_index_at_589_nm_by_polarisation": {"along a": 1.66, "along b": 1.65, "along c": 1.7}, "birefringence_at_long_wavelengths": 0.044, "birefringence_at_589_nm": 0.046, "abbe_number": 56, "onset_of_direct_absorption_at_1_per_μm_eV": 5.93, "onset_above_band_gap_eV": 0.3, "onset_of_direct_absorption_at_10_per_μm_eV": 6.61, "direct_absorption_at_589_nm_per_μm": 0, "efficiency_of_an_ideal_solar_cell_0.5_μm_thick_by_direct_absorption_percent": 0.0}, "ground_state": {"method": "r²SCAN", "program": "dft", "energy_above_hull_meV_per_atom": 0, "magnetic_order": "none"}, "notes_on_the_results": {"notes": ["Every transition is moved up by 1.20 eV, which makes the least direct gap 5.63 eV, as in HSE06. That is also its band gap.", "The transition across r²SCAN's least direct gap, at Γ, is forbidden or nearly so: its Kane energy 2|p|²/m is under 0.01 eV. The first transition at that point whose mean Kane energy is 1 eV or more lies 0.21 eV higher.", "Some polarisation reaches 1 per μm at 5.85 eV, and at 6.41 eV all of them do, a spread of 0.56 eV. By axis, it is first reached at 6.20 eV along a, 5.85 eV along b and 6.41 eV along c.", "Up to 13 eV, the mean ε₂, smoothed by 0.1 eV, has peaks of 2.0 at 8.6 eV and 3.6 at 12.2 eV.", "The onsets share the error of HSE06's gap. In our tests on crystals other than halides to which it gave 4 to 6 eV, HSE06 missed 14 measured band gaps by 0.4 eV on average, nearly always too narrow, and 28 edges of absorption by as much, either way."]}, "run_times": {"this_property": ["HSE06 single point with band energies (28 atoms, 18 k-points, bands at 7 k-points): 12 s on 16 vCPUs (AMD EPYC).", "r²SCAN single point with independent-particle optics (28 atoms, 48 k-points, 24-point k-mesh for the optics, 192 bands, k·p interpolation between the k-points): 1.9 min on 4 vCPUs (Intel Xeon).", "r²SCAN single point with independent-particle optics (28 atoms, 48 k-points, 1 k-point for the optics, 46 empty bands): 38 s on 4 vCPUs (Intel Xeon).", "Together these used 14 vCPU-minutes."]}}